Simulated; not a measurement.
{"formula": "Ba0.2Sr1.8CuO3", "space_group": "Immm", "property": "random alloy", "of": {"alloy": "(Ba1-xSrx)2CuO3", "x": 0.9}, "method": {"name": "r²SCAN on a special quasirandom cell of 60 atoms, at 0 K and without the entropy of mixing; the gap is HSE06's without spin–orbit coupling, from that cell's highest filled level to its lowest empty one", "program": "The DFT code, and icet 4.0 for the arrangement", "known_error": "In our tests on nine magnetic oxides of copper, HSE06's gap was always wider than the measured one, by 1.4 eV on average."}, "notes": ["The gap is that of one small arrangement, whose outermost levels may lie on a few atoms, so it can differ in a larger cell.", "In our tests two codes' mixing energies differed by up to 1.3 meV per atom, which here would be 0.04 eV in the interaction parameter.", "Without a U, r²SCAN's gap in a compound with moments on an open d shell can be several times too narrow, or missing.", "r²SCAN can choose the wrong magnetic order for an end member, or give one to a crystal that really has none.", "The cell holds only 2 Ba atoms, so it is a rough stand-in for a random alloy.", "The distances are means over each shared site's 7 nearest atoms.", "The formation energy is relative to bcc Ba, fcc Sr (ferromagnetic in r²SCAN, unlike the real metal; the moments lower it by about 8 meV per atom), fcc Cu and O₂ molecules.", "Our list of phases has no other structure of this formula, so none was compared."], "structure": {"cell": {"a": 3.543, "b": 3.935, "c": 12.687}, "sites": [[{"Ba": 0.1, "Sr": 0.9}, "4i", 0, 0, 0.353], ["Cu", "2a", 0, 0, 0], ["O", "2d", 0.5, 0, 0.5], ["O", "4i", 0, 0, 0.1537]], "relaxed_in": "r²SCAN", "starting_structure": "one between the relaxed Ba2CuO3 and Sr2CuO3, both begun in the structure of Ba2CuO3, which is a calculated one from the Materials Project"}, "values": {"band_gap_eV": 3.07, "mixing_energy_meV_per_atom": 7.4, "interaction_parameter_eV_per_shared_site": 0.245, "formation_energy_eV_per_atom": -2.297, "net_spin_moment_μB_per_atom": 0.0, "mean_sizes_of_spin_moments_in_atomic_spheres_μB": {"Cu": 0.45}, "density_g_per_cm3": 5.57, "volume_Å3_per_atom": 14.74, "volume_above_vegards_law_percent": 0.1, "mean_nearest_neighbour_distances_Å": {"Ba–O": 2.68, "Sr–O": 2.6}}, "ground_state": {"method": "r²SCAN", "program": "dft", "energy_above_hull_meV_per_atom": 7}, "notes_on_the_results": {"notes": ["The cell's spins were started in the antiferromagnetic order that was found for Sr2CuO3. No other start was tried, so a lower state may exist, and a real alloy's spins may be disordered. The mixing energy is taken from each end member's own lowest state, which for Ba2CuO3 is antiferromagnetic.", "The structure is the supercell's average, in Ba2CuO3's symmetry, and the atoms lie up to 0.09 Å from its sites. A learned potential took the relaxation's first steps, and DFT finished it."]}, "run_times": {"this_property": ["r²SCAN single point, 18 runs: from 6 s (6 atoms, 432 k-points, light settings) to 41 s (12 atoms, 144 k-points, spin-polarised, light settings) on 4 vCPUs, summing to 4.2 min.", "r²SCAN single point, 10 runs (spin-polarised): from 6 s (12 atoms, 144 k-points, light settings) to 4.0 min (60 atoms, 48 k-points) on 16 vCPUs, summing to 5.9 min.", "r²SCAN relaxation, 4 runs (6 atoms): from 10 s (392 k-points, 5 steps) to 19 s (392 k-points, 4 steps) on 4 vCPUs, summing to 57 s.", "r²SCAN relaxation, 5 runs (spin-polarised): from 7 s (12 atoms, 90 k-points, 6 steps) to 3.4 min (60 atoms, 36 k-points, 4 steps) on 16 vCPUs, summing to 4.3 min.", "r²SCAN relaxation (12 atoms, 90 k-points, spin-polarised, 7 steps): 3.6 min on 16 vCPUs (Intel Xeon).", "r²SCAN single point, 2 runs (12 atoms, 200 k-points, spin-polarised): 56 to 86 s each on 16 vCPUs (Intel Xeon).", "r²SCAN single point with band energies, 8 runs (spin-polarised): from 9 s (12 atoms, 200 k-points, bands at 41 k-points) to 8.5 min (60 atoms, 48 k-points, bands at 99 k-points) on 16 vCPUs, summing to 21 min.", "The learned potential PET-MAD, first guess at the structure, which DFT may not use (6 atoms): 14 s on 4 vCPUs (Intel Xeon).", "The learned potential PET-OMat, relaxations of the shaken end members, with the choice of their supercell (60 atoms): 25 s on 4 vCPUs (Intel Xeon).", "icet and the learned potential PET-OMat, search for a special quasirandom structure, and its relaxation to start DFT from (60 atoms): 23 s on 4 vCPUs (Intel Xeon).", "HSE06 single point with band energies (60 atoms, 6 k-points, bands at 9 k-points, spin-polarised): 7.1 min on 32 vCPUs (AMD EPYC).", "Together these used 14 vCPU-hours.", "Its runs, timed or not, include those on its pure end members."]}}